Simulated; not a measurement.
{"formula": "K2ThW3O12", "space_group": "R-3m", "property": "refractive index and optical absorption", "method": {"name": "r²SCAN with spin–orbit coupling, by independent particles, with the shift that would give HSE06's gap without the coupling, and without excitons, local fields or phonons", "program": "dft", "known_error": "In our tests it missed 15 measured gaps of compounds of Tl, Pb or Bi by 0.4 eV on average, mostly too low, and eight refractive indices were 4% too high."}, "notes": ["Each transition is smeared by 0.1 eV, which limits how well an onset is placed.", "The onsets share the error of HSE06's gap. In our tests on 25 oxides of early transition metals to which it gave 2 to 4 eV, HSE06 missed the measured gap, mostly an edge of absorption, by 0.4 eV on average, and was usually too wide.", "The remaining notes are on the crystal's structure and ground state.", "The gap in r²SCAN is typically 20 to 30% too narrow, by our tests.", "With spin–orbit coupling a gap in r²SCAN is usually too narrow, so it needn't be nearer the real one than the gap without."], "values": {"refractive_index_at_long_wavelengths": 2.07, "electronic_permittivity": 4.28, "refractive_index_at_589_nm": 2.16, "refractive_index_at_589_nm_by_polarisation": {"across c": 2.15, "along c": 2.18}, "birefringence_at_long_wavelengths": 0.035, "birefringence_at_589_nm": 0.033, "abbe_number": 16, "onset_of_direct_absorption_at_1_per_μm_eV": 3.95, "onset_above_band_gap_eV": 0.59, "onset_of_direct_absorption_at_10_per_μm_eV": 4.43, "direct_absorption_at_589_nm_per_μm": 0, "efficiency_of_an_ideal_solar_cell_0.5_μm_thick_by_direct_absorption_percent": 0.2}, "structure": {"cell": {"a": 7.412, "c": 18.886}, "sites": [["K", "6c", 0, 0, 0.3428], ["Th", "3a", 0, 0, 0], ["W", "9d", 0.5, 0, 0.5], ["O", "18h", 0.1199, 0.8801, 0.175], ["O", "18h", 0.1502, 0.8498, 0.9328]], "relaxed_in": "r²SCAN", "starting_structure": "a guess, made by putting other elements into a known structure and scaling its cell"}, "ground_state": {"method": "r²SCAN", "program": "dft", "energy_above_hull_meV_per_atom": 93, "magnetic_order": "none"}, "notes_on_the_results": {"notes": ["Every transition is moved up by 0.97 eV, which without the coupling would make the least direct gap 3.72 eV, as in HSE06. The coupling narrows r²SCAN's least direct gap by 0.36 eV, to 2.39 eV, which the shift makes 3.36 eV. It narrows r²SCAN's band gap by 0.33 eV, and the same change turns the 3.70 eV in HSE06 into 3.36 eV.", "Direct absorption that is under 1 per μm, but can still matter in a thick piece, begins at the least direct gap of 3.36 eV.", "The polarisations' onsets lie close together: their spread, from where one reaches 1 per μm to where all do, is 0.01 eV.", "Up to 10 eV, the mean ε₂, smoothed by 0.1 eV, has a peak of 10 at 5.3 eV.", "Without the coupling, by the same functional and shift, absorption would reach 1 per μm at 4.09 eV, which is 0.39 eV above its band gap of 3.70 eV; the index at 589 nm would be 2.15; the Abbe number would be 16.7; a film's efficiency would be 0.1%."]}, "run_times": {"this_property": ["HSE06 single point with band energies (18 atoms, 3×3×3 k-mesh, bands at 4 k-points): 39 s on 16 vCPUs (Intel Xeon).", "r²SCAN+SOC single point with band energies (18 atoms, 3×3×3 k-mesh, with a search for the band edges over many further k-points): 15 s on 16 vCPUs (Intel Xeon).", "r²SCAN+SOC single point with independent-particle optics (18 atoms, 4×4×4 k-mesh, 16×16×16 k-mesh for the optics, 320 bands): 29 min on 16 vCPUs (Intel Xeon).", "r²SCAN single point with independent-particle optics (18 atoms, 4×4×4 k-mesh, 16×16×16 k-mesh for the optics, 160 bands): 2.0 min on 16 vCPUs (Intel Xeon).", "r²SCAN single point with independent-particle optics (18 atoms, 4×4×4 k-mesh, 160 bands, k·p interpolation between the k-points): 75 s on 4 vCPUs (Intel Xeon).", "Together these used 8.7 vCPU-hours."]}}